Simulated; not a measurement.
{"formula": "TaW7", "space_group": "Im-3m", "property": "dilute substitutional solute", "of": {"solute": "Si"}, "method": {"name": "r²SCAN supercell, relaxed in a fixed cell and corrected for its strain", "program": "dft", "known_error": "In pure non-magnetic metals, plain r²SCAN missed 22 measured heats of solution by 0.13 eV on average and up to 0.5, 32 changes of volume by 0.6 Å³ and up to 3.8, with transition metals' the worst, and 18 bindings with a vacancy by 0.07 eV and up to 0.2, and all three heats at saturation were 0.3 to 0.7 eV too high; no compound was checked."}, "notes": ["One atom of Si took the place of one of W or Ta in a supercell of 64 atoms that repeats every 11.0 Å, and the atoms were relaxed in the fixed cell. Each of three unlike sites was calculated.", "No site between the atoms was calculated. Each relaxation kept its starting symmetry, so a lower form with less would have been missed. Zero-point motion and the entropy of vibrations are left out.", "An element's sites are numbered in the order in which the structure lists them.", "The values leave out spin–orbit coupling."], "structure": {"cell": {"a": 6.361}, "sites": [["Ta", "2a", 0, 0, 0], ["W", "6b", 0, 0.5, 0.5], ["W", "8c", 0.25, 0.25, 0.25]], "relaxed_in": "r²SCAN", "starting_structure": "an ordered model of a disordered alloy, made by putting other elements into a structure from the Materials Project or the Crystallography Open Database and relaxing it with the learned potential PET-OMat"}, "values": {"replaces": "W", "site": ["W", "8c", 0.25, 0.25, 0.25], "heat_of_solution_from_its_element_eV": 0.58, "chemical_potential_of_the_replaced_atom_for_that_heat_from_its_element_eV": 0.0, "heat_of_solution_at_saturation_eV": 1.6, "change_of_volume_Å3_per_solute_atom": -2.9, "strongest_binding_with_a_neighbouring_vacancy_that_is_not_rare_at_that_chemical_potential_eV": 0.57, "that_vacancy_is_of": "Ta"}, "ground_state": {"method": "r²SCAN", "program": "dft", "energy_above_hull_meV_per_atom": 2, "magnetic_order": "none"}, "notes_on_the_results": {"notes": ["Its heat of solution on W2 is 0.58 eV, counted from Si (space group Fd-3m). That is for the growth of the host that favours the solute most, with a chemical potential, counted from the element at 0 K, of 0.00 eV for W, in equilibrium with solid TaW₅ from Alexandria. It would be 0.65 eV on W1 and 0.89 eV on Ta, in the growth that favours each. At saturation the heat on W2 is 1.60 eV, with chemical potentials, counted from the elements at 0 K, of −1.03 eV for Si and 0.00 eV for W, in equilibrium with elemental W and solid Ta₅Si₃ from the Materials Project. The higher that is, the less dissolves.", "Relaxing moves the nearest atoms: 2 Ta by under 0.01 Å on average; 12 W by 0.01 Å inwards on average. By the cell's stress and the host's bulk modulus, each atom of Si would shrink the crystal by 2.9 Å³, or 18% of a mean atom's volume. No moment was put on the solute.", "Its binding energy with a vacancy of Ta at 2.75 Å is 0.57 eV, so they attract. There the Si, which is on W2, moves 0.15 Å towards the empty site. With other neighbours it is 0.58 eV for W1 at 2.75 Å and 0.29 eV for W2 at 3.18 Å. Each is counted from the solute and the vacancy in cells of their own, with every cell corrected for its strain. A lone vacancy takes 4.08 eV on W2, 4.35 eV on Ta and 4.59 eV on W1, in the growth for which the heat of solution is given. A kind that takes over 0.3 eV more than the cheapest is rare, and its binding doesn't count."]}, "run_times": {"this_property": ["Choice of a supercell: 2 s on 16 vCPUs (Intel Xeon).", "r²SCAN single point, 3 runs (8 atoms, 12×12×12 k-mesh): 11 to 14 s each on 4 vCPUs (AMD EPYC), summing to 38 s.", "r²SCAN single point, 18 runs: from 28 s (64 atoms, 3×3×3 k-mesh, spin-polarised) to 6.0 min (63 atoms, 6×6×6 k-mesh) on 16 vCPUs (AMD EPYC), summing to 34 min.", "r²SCAN relaxation in a fixed cell, 18 runs (3×3×3 k-mesh): from 22 s (64 atoms, 5 steps) to 2.5 min (63 atoms, 6 steps) on 16 vCPUs (AMD EPYC), summing to 17 min.", "Together these used 14 vCPU-hours.", "Its runs, timed or not, include those on the perfect crystal, but not any shared ones behind its elements' energies and its competing phases."]}}